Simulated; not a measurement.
{"formula": "MgCr2O4", "space_group": "Fd-3m", "property": "relaxed structure and ground state", "method": {"name": "optB86b-vdW", "program": "VASP 6.6.1", "in_general": "The crystal is relaxed with density functional theory in VASP, a plane-wave PAW code, using optB86b-vdW, a nonlocal van der Waals functional, with spin. DFT starts from a learned potential's guess (PET-MAD or PET-OMat) where that lies near the starting structure, and from the starting structure too where the guess goes far. A few collinear magnetic orders are tried wherever a moment survives, and the relaxation keeps the starting symmetry unless such an order lowers it. All this is at 0 K, for perfectly ordered crystals, without zero-point energy, spin–orbit coupling or a Hubbard U. VASP gives the energies, forces and stresses, and our own optimiser moves the atoms and the cell, with the stress corrected for the finite cutoff.", "caveats": ["This functional's exchange is a GGA's, which makes a magnetic insulator's gap far too narrow, or closes it. In our test rev-vdW-DF2 gave NiCl₂ 1.0 eV, where HSE06 gave 4.2."]}, "notes": ["This functional's exchange is a GGA's, which makes a magnetic insulator's gap far too narrow, or closes it. In our test rev-vdW-DF2 gave NiCl₂ 1.0 eV, where HSE06 gave 4.2."], "values": {"volume_Å3_per_atom": 10.36, "density_g_per_cm3": 4.4, "formation_energy_eV_per_atom": -2.386, "band_gap_eV": 1.74, "least_direct_gap_eV": 1.74, "magnetic_order": "antiferromagnetic", "net_spin_moment_μB_per_formula_unit": 0.0, "largest_atomic_spin_moment_μB": 2.34}, "structure": {"origin_choice": 2, "cell": {"a": 8.34}, "sites": [["Mg", "8a", 0.125, 0.125, 0.125], ["Cr", "16d", 0.5, 0.5, 0.5], ["O", "32e", 0.261, 0.261, 0.261]], "relaxed_in": "optB86b-vdW", "starting_structure": "a measured one from the Crystallography Open Database", "before_relaxation": {"space_group": "Fd-3m", "origin_choice": 2, "cell": {"a": 8.327}, "sites": [["Mg", "8a", 0.125, 0.125, 0.125], ["Cr", "16d", 0.5, 0.5, 0.5], ["O", "32e", 0.2589, 0.2589, 0.2589]]}}, "measured": ["Measured at an unlisted temperature: a = 8.329 Å (Tarantino et al., IUCrJ, 2016; COD 1543900). The relaxed volume is 0.4% larger. In the measured cell, the relaxed fractional coordinates put every atom within 0.01 Å of its measured place.", "The calculation began from the structure of COD 1533115 (Ehrenberg et al., Powder Diffraction 17, 230, 2002)."], "notes_on_the_results": {"notes": ["Relaxed MgCr₂O₄: space group Fd-3m, 14 atoms in the primitive cell, 10.36 Å³ per atom, 4.40 g/cm³", "Neighbours: Mg has 4 O at 1.96 Å [MgO₄ tetrahedron]. Cr has 6 O at 2.00 Å [CrO₆ octahedron, angles 85 to 95°]. O has 1 Mg at 1.96 Å and 3 Cr at 2.00 Å. The shortest Cr–Cr distance is 2.95 Å, Mg–Cr 3.46 Å and Mg–Mg 3.61 Å.", "Formation energy: −2.386 eV per atom, from hcp Mg (space group P6_3/mmc), antiferromagnetic bcc Cr (space group Im-3m) and O₂ molecules.", "Magnetism: antiferromagnetic, with no net moment. Spins are opposed in 2/3 of the Cr–Cr pairs at 2.95 Å. The spins form (210) layers 0.9 Å apart, two up and two down. The moments within atomic spheres, whose radii are about 0.4 of each atom's shortest bond and so grow with it, are Cr ±2.34 μB.", "This is the lowest state found from six collinear starts. On the structure relaxed from parallel spins, rougher runs with fewer k-points give the states these energies in meV per Cr, by the share of Cr–Cr pairs that are opposed: this order (2/3 at 2.96 Å and 1/3 at 5.13 Å), −60; 2/3 at 2.96 Å and 2/3 at 5.13 Å, −56; half at 2.96 Å and half at 5.13 Å, −44; 1/3 at 2.96 Å and 2/3 at 5.13 Å, −32; parallel, 0. With each relaxed and with the full k-points, this state lies 70 meV per Cr below parallel spins. The list leaves out the state without moments, which lies at +1272.", "This order strains the crystal by up to 0.7% and shifts atoms by up to 0.02 Å, which is averaged out in the structure above.", "Band gap (optB86b-vdW): 1.74 eV, direct. That is in the zone of the magnetic cell, which is twice as large as the crystal's primitive cell and folds its bands."]}, "run_times": {"this_calculation": ["The learned potential PET-OMat, first guess at the structure, which DFT may not use (14 atoms): 10 s on 4 vCPUs (Intel Xeon).", "VASP, optB86b-vdW single point, 7 runs (14 atoms): from 30 s (3×3×3 k-mesh, spin-polarised, light settings) to 1.8 min (5×5×5 k-mesh, spin-polarised) on 16 vCPUs, summing to 7.8 min.", "VASP, optB86b-vdW single point, 4 runs (28 atoms, spin-polarised): from 2.1 min (32 k-points, light settings) to 4.4 min (64 k-points) on 32 vCPUs, summing to 12 min.", "The learned potential PET-OMat, finite-difference Hessian to precondition DFT's relaxation, 4 runs: from 7 s (14 atoms) to 8 s (28 atoms) on 4 vCPUs (Intel Xeon), summing to 30 s.", "VASP, optB86b-vdW relaxation, 2 runs (14 atoms, spin-polarised, 3 steps): 2.4 min (3×3×3 k-mesh) and 3.6 min (4×4×4 k-mesh) on 16 vCPUs (AMD EPYC).", "VASP, optB86b-vdW relaxation, 2 runs (28 atoms, 3×3×3 k-mesh, spin-polarised, 4 steps): 6.5 to 6.7 min each on 32 vCPUs.", "VASP, optB86b-vdW single point with band energies (28 atoms, 64 k-points, bands at 106 k-points, spin-polarised): 19 min on 32 vCPUs (AMD EPYC).", "Together these used 27 vCPU-hours."]}}